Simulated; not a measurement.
{"formula": "Ta2FeRuAs2", "space_group": "Pm", "property": "band gap", "method": {"name": "HSE06, without phonons or spin–orbit coupling, but for the values that name the coupling", "program": "dft", "known_error": "In our tests on eight compounds of Cr, Fe, Co or Ni without moments, HSE06's gap was always wider than the measured one, by 0.5 to 2.3 eV, about as much as it lay above plain r²SCAN's."}, "notes": ["In our tests on eight semiconductors of Ru or Ir, HSE06's gaps were 0.3 eV wider than measured on average, and r²SCAN's were the nearer in six.", "The change that spin–orbit coupling makes to the gap is from HSE06 made self-consistent with it.", "The remaining notes are on the crystal's structure and ground state.", "r²SCAN puts the magnetic metals Cr, Fe and Co too low in energy beside many of their compounds, so one that has been made can seem unstable, most of all where that element is among its competing phases."], "values": {"band_gap_eV": 1.34, "gap_type": "direct", "valence_top_at": "Γ", "conduction_bottom_at": "Γ", "least_direct_gap_eV": 1.34, "band_gap_with_spin_orbit_eV": 1.34, "least_direct_gap_with_spin_orbit_eV": 1.34}, "structure": {"cell": {"a": 7.117, "b": 4.09, "c": 13.618, "beta": 99.71}, "sites": [["Ta", "1a", 0, 0, 0], ["Ta", "1a", 0.2405, 0, 0.749], ["Ta", "1a", 0.4878, 0, 0.4864], ["Ta", "1a", 0.7521, 0, 0.2479], ["Ta", "1b", 0.2347, 0.5, 0.2459], ["Ta", "1b", 0.4795, 0.5, 0.9931], ["Ta", "1b", 0.7387, 0.5, 0.7444], ["Ta", "1b", 0.9888, 0.5, 0.4868], ["Fe", "1a", 0.056, 0, 0.1851], ["Fe", "1a", 0.2999, 0, 0.9332], ["Fe", "1a", 0.8042, 0, 0.4284], ["Fe", "1b", 0.3008, 0.5, 0.4271], ["Ru", "1a", 0.5499, 0, 0.6787], ["Ru", "1b", 0.0516, 0.5, 0.6803], ["Ru", "1b", 0.5543, 0.5, 0.1831], ["Ru", "1b", 0.8033, 0.5, 0.9344], ["As", "1a", 0.1175, 0, 0.3684], ["As", "1a", 0.3573, 0, 0.1183], ["As", "1a", 0.6047, 0, 0.8715], ["As", "1a", 0.8617, 0, 0.6092], ["As", "1b", 0.122, 0.5, 0.8726], ["As", "1b", 0.3599, 0.5, 0.6086], ["As", "1b", 0.6172, 0.5, 0.3725], ["As", "1b", 0.8768, 0.5, 0.1245]], "relaxed_in": "r²SCAN", "starting_structure": "a calculated one from the Open Quantum Materials Database"}, "ground_state": {"method": "r²SCAN", "program": "dft", "energy_above_hull_meV_per_atom": 46, "band_gap_eV": 0.86, "band_gap_with_spin_orbit_eV": 0.85, "magnetic_order": "none"}, "run_times": {"this_property": ["HSE06 single point with band energies (24 atoms, 40 k-points, bands at 3 k-points): 1.8 min on 32 vCPUs (Intel Xeon).", "HSE06 single point (24 atoms, 8 k-points): 26 s on 16 vCPUs (Intel Xeon).", "HSE06+SOC single point (24 atoms, 8 k-points): 3.2 min on 32 vCPUs (Intel Xeon).", "Together these used 2.8 vCPU-hours."]}}